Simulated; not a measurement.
{"formula": "Bi3ScS6", "space_group": "R-3", "property": "vacancy", "of": {"defect": "Sc vacancy", "site": ["Sc", "3b", 0, 0, 0.5], "charge": 0}, "method": {"name": "r²SCAN+rVV10 supercell, relaxed in a fixed cell", "program": "dft", "known_error": "In 25 pure metals the vacancy's energy was 0.3 eV from the measured one on average and up to 1.1 eV off, and five vacancies other than O's in compounds with a gap were 0.2 to 1.1 eV too low; no alloy or metallic compound was checked, and of magnetic compounds only two oxides, whose O vacancies were 0.3 and 0.9 eV too high."}, "notes": ["It is in a supercell of 60 atoms that repeats every 11.7 Å.", "In the compound the chemical potential of Sc is at most its element's, and wherever it is lower, the vacancy costs less by as much.", "Only the neutral defect was calculated, though in a crystal with a gap a charged one may cost less.", "An element's sites are numbered in the order in which the structure lists them.", "The values leave out spin–orbit coupling.", "The remaining notes are on the crystal's structure and ground state.", "Without spin–orbit coupling, the gap in r²SCAN+rVV10 of a compound of Pb, Bi or Po can be far wider than the real one, as it is in PbTe and Bi₂Te₃.", "With spin–orbit coupling a gap in r²SCAN+rVV10 is usually too narrow, so it needn't be nearer the real one than the gap without."], "structure": {"cell": {"a": 11.742, "c": 13.084}, "sites": [["Bi", "18f", 0.0562, 0.2656, 0.1986], ["Sc", "3a", 0, 0, 0], ["Sc", "3b", 0, 0, 0.5], ["S", "18f", 0.0297, 0.1985, 0.3957], ["S", "18f", 0.0323, 0.1896, 0.8828]], "relaxed_in": "r²SCAN+rVV10", "starting_structure": "a calculated one from the Alexandria database"}, "values": {"formation_energy_with_its_atom_put_in_its_element_eV": 7.52, "the_same_with_no_atom_moved_eV": 9.37, "element_as": "hcp Sc (space group P6_3/mmc, ferromagnetic in r²SCAN+rVV10, unlike the real metal; the moments lower that metal by about 40 meV per Sc atom)", "change_of_net_moment_muB": 1.0}, "ground_state": {"method": "r²SCAN+rVV10", "program": "dft", "energy_above_hull_meV_per_atom": 62, "magnetic_order": "none"}, "notes_on_the_results": {"notes": ["Of the sites that DFT relaxed, the cheapest is Sc2.", "Relaxing moves the nearest atoms: 6 S by between 0.56 Å inwards and 0.07 Å outwards. That counts only the distance from the site, and the whole move is up to 1.29 Å. The distances that shorten by 0.4 Å or more, to under 3.6 Å, are 1 S–S from 3.77 to 2.01 Å, 1 S–S from 3.77 to 2.79 Å and 1 S–S from 3.96 to 3.53 Å.", "The crystal's gap in r²SCAN+rVV10 is 1.93 eV, and the vacancy leaves 1.0 empty states in it, about 0.9 eV above the valence band. Its filled levels lie up to about 0.3 eV above the valence band.", "A learned potential (PET-OMat) gave DFT its first guesses. It also pushed the atoms around this vacancy to look for other minima, and the lowest that it reached in that way led DFT to the form that counts. Such a search can miss a still lower one. Six further starting structures for DFT had a new bond between two of the vacancy's anions, or one anion moved into the empty site. Those gave no clearly lower form. Also relaxed: Sc1 from a pushed guess, 0.21 eV higher (its largest move is S's 1.00 Å and its shortest new contact is S–S at 1.99 Å); Sc1 from a starting structure with bonded anions, 0.40 eV higher (its largest move is S's 1.35 Å and its shortest new contact is S–S at 2.05 Å); Sc1 from a starting structure with an anion in the empty site, 0.47 eV higher (its largest move is S's 1.92 Å, its shortest new contact is S–S at 2.08 Å and its highest filled level lies about 1.0 eV above the valence band); Sc2 from a starting structure with bonded anions, 0.48 eV higher; Sc2 from a starting structure with an anion in the empty site, 0.60 eV higher; Sc2 from its first guess, 1.45 eV higher; Sc1 from its first guess, 1.53 eV higher."]}, "run_times": {"this_property": ["The learned potential PET-OMat, relaxations of a supercell with a vacancy (59 atoms, 2 defect positions): 37 s on 16 vCPUs (AMD EPYC).", "r²SCAN+rVV10 relaxation in a fixed cell, 19 runs (9 k-points): from 25 s (59 atoms, 6 steps) to 4.2 min (59 atoms, spin-polarised, 17 steps) on 16 vCPUs (AMD EPYC), summing to 30 min.", "r²SCAN+rVV10 single point, 24 runs: from 13 s (20 atoms, 36 k-points) to 65 s (59 atoms, 12 k-points, spin-polarised) on 16 vCPUs (AMD EPYC), summing to 17 min.", "r²SCAN+rVV10 single point (20 atoms, 27 k-points): 10 s on 4 vCPUs (AMD EPYC).", "Together these used 13 vCPU-hours.", "Its runs, timed or not, include those on the perfect crystal, but not any shared ones behind its element's energy."]}}